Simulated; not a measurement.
{"material": "amorphous SiO₂/largely crystalline HfO₂ with an oxide layer of 75% Yb and 25% In", "family": "dipole layers between amorphous silica and largely crystalline hafnia", "design": {"dopant": "Yb", "codopant": "In", "share": 25}, "added_cations_1e14_per_cm2": {"In": 1.81, "Yb": 5.44}, "method": "Learned potentials made this structure. NEP89 quenched the two films, and PET-MAD relaxed them, and then, with every mass set to 25 u, melted the middle of the stack at 5000 K, held it at 3200 K for 4.5 ps, cooled it to 1400 K in 9 ps and then to 100 K, and relaxed it. r²SCAN in VASP at 420 eV (PAW, Γ point, dipole correction) then relaxed it for up to 12 steps, towards 0.12 eV/Å. Atoms tagged 0 stayed where the potentials put them, and those tagged 2 moved as one body. A threshold shift is the vacuum step of a blank, which is the same stack with a layer of HfO₂, less this stack's. The learned potential is poor for open 4f shells, so it melted Lu in place of Yb, and only the DFT relaxation tells the two apart. There Yb is trivalent, with its 4f electrons held in the core, so their levels are left out of the gap. Our DFT code has no PAW file of Eu, Gd or Yb with 4f in the core, so VASP calculated these cells. The undoped ones are our DFT code's.", "check_against_measurements": "This method missed its check: for six elements, differences between mean shifts were 0.32 V off, where 0.25 was allowed and predicting no change gives 0.44. That supports a large change's direction, and not its size. The other quantities are unchecked. No measured shift was compared for In. No measured shift was compared for Yb.", "limits": "There is no silicon channel, gate metal or fixed charge, and the layer was put at the interface by hand. The potentials have no explicit long-range electrostatics. PET-MAD's energies favour large dipoles more than r²SCAN's do, so it probably exaggerates differences between layers. The slab's free faces can set its gap. The melt's height is fixed by an assumed volume for each oxide, which the added thickness mostly repeats.", "note": "This is one small glass. Its step scatters from glass to glass by 0.6 to 1.2 V, depending on the layer, so only the mean of many is a prediction. A state's shares are of its weight inside VASP's PAW spheres, and another division would give other shares.", "zero_of_the_shifts": "The blank only adds HfO₂ to HfO₂, which should shift nothing, yet its vacuum step lies 0.26 ± 0.05 V from that of the stack with no layer, for an unknown cause. So the zero of these shifts is unsure by about that much, and those from the blank were mostly more negative than the measured ones. This layer's mean shift is negative from the blank and positive from the stack with no layer, so the calculation doesn't show which way it moves a threshold.", "threshold_shift_of_all_cells_V": {"mean": -0.165, "standard_error": 0.072, "cells": 125, "mean_from_the_stack_with_no_layer": 0.103}, "r2SCAN": {"vacuum_step_hafnia_less_silica_eV": -1.825, "slab_gap_eV": 3.664, "highest_filled_state_shares": {"O": 0.92, "Si": 0.01, "Hf": 0.04, "Yb": 0.04, "In": 0.0}, "lowest_empty_state_shares": {"O": 0.15, "Si": 0.0, "Hf": 0.85, "Yb": 0.0, "In": 0.0}, "threshold_shift_V": 0.18, "largest_force_left_eV_per_angstrom": 0.35, "dopants": {"In": {"effective_coordination_number": 4.05, "oxygen_bond_angstrom": 2.08, "share_of_its_oxygens_on_Si": 0.62, "share_of_its_oxygens_on_Hf": 0.25}, "Yb": {"effective_coordination_number": 5.2, "oxygen_bond_angstrom": 2.212, "share_of_its_oxygens_on_Si": 0.44, "share_of_its_oxygens_on_Hf": 0.59}}, "Si_O_Si_bridges": 41, "oxygens_on_one_Si": 14, "O_O_bonds": 0}, "structure_from_the_learned_potentials": {"cell_angstrom": [10.5, 10.5, 29.0], "elements": "O Si Si O O Si Si O O Si O O Si O O O O O Si O O O O O O O O O Si O O Si O O O Si Si O O O Si O O O Si O O Si O O Si Si Si O Si O O O O Si O O Si Si Si O Si Si O O O O O O Hf O Hf Hf O O O O Hf Hf O Hf O O O O O O Hf Hf O O Hf Hf O O Hf O O Hf Hf O O O O Hf Hf O O Hf O O Hf O O O O O Hf O O Hf O Hf O Hf O O O O Hf O O O Hf O O O O Hf O Yb Yb O O O In O O O Yb Yb In O O O Yb O Yb O", "tags": "01110100000101101000111101010101000000001111011110100011100101011101100111221122212122111222121122112212222111121121112212121211122222121122112111111111111111111111", "positions_angstrom": [[0.079, 10.281, 7.664], [8.38, 3.625, 11.519], [6.913, 5.88, 10.76], [1.146, 3.65, 9.854], [1.404, 2.57, 7.46], [6.686, 3.267, 9.139], [5.028, 10.358, 7.028], [2.867, 2.865, 5.35], [10.083, 4.404, 7.683], [9.795, 4.608, 6.072], [2.537, 8.238, 8.432], [7.834, 2.804, 10.206], [1.362, 2.436, 5.838], [9.494, 9.022, 12.013], [3.164, 1.142, 9.076], [9.0, 10.304, 5.504], [8.0, 7.138, 10.703], [5.268, 10.115, 8.607], [1.043, 3.939, 8.26], [8.203, 4.44, 5.721], [8.563, 9.367, 9.512], [5.61, 6.713, 11.145], [1.344, 0.192, 11.734], [0.739, 8.796, 10.17], [4.459, 1.349, 6.724], [1.358, 8.574, 13.004], [0.972, 0.906, 5.448], [3.338, 7.948, 11.325], [0.024, 10.211, 6.026], [2.178, 5.446, 14.471], [4.045, 9.175, 6.495], [2.906, 2.261, 14.645], [6.815, 3.069, 7.504], [0.403, 8.743, 5.505], [2.076, 5.134, 7.865], [9.358, 0.05, 8.716], [3.682, 5.298, 8.087], [0.218, 3.483, 5.311], [10.279, 6.094, 5.622], [7.656, 1.917, 5.385], [4.013, 6.539, 11.064], [4.787, 8.586, 18.036], [9.494, 4.63, 10.83], [4.292, 5.385, 17.984], [0.621, 7.326, 6.245], [3.768, 5.626, 9.684], [9.316, 0.085, 15.793], [4.656, 0.832, 9.651], [7.031, 9.521, 11.792], [2.228, 7.192, 6.034], [0.535, 4.941, 10.764], [4.264, 2.882, 6.196], [7.805, 0.562, 6.25], [8.265, 0.832, 7.795], [0.586, 9.247, 11.742], [5.471, 2.253, 9.496], [6.612, 4.918, 9.424], [6.435, 10.212, 6.246], [4.238, 3.925, 7.453], [6.59, 9.742, 13.351], [4.31, 6.599, 7.333], [0.976, 6.286, 10.012], [3.308, 7.849, 7.043], [2.491, 4.719, 13.052], [1.162, 7.654, 9.122], [9.976, 1.069, 9.785], [7.058, 3.302, 5.933], [8.223, 8.738, 10.98], [5.055, 9.353, 13.776], [5.545, 3.432, 5.316], [0.199, 7.421, 7.83], [8.853, 2.772, 12.78], [6.85, 0.746, 14.074], [4.491, 3.576, 20.069], [4.235, 3.62, 22.163], [0.353, 3.623, 23.637], [8.442, 7.214, 18.32], [3.146, 7.097, 18.101], [5.651, 5.375, 21.68], [3.121, 5.37, 21.875], [2.795, 0.119, 23.686], [9.498, 3.685, 15.929], [6.899, 1.869, 23.263], [5.776, 1.327, 15.829], [8.372, 5.37, 21.875], [6.9, 8.869, 23.263], [2.02, 2.982, 15.892], [2.225, 1.385, 18.538], [4.31, 10.424, 16.248], [8.044, 7.119, 23.687], [5.604, 3.623, 23.635], [5.648, 1.873, 21.678], [8.589, 0.09, 17.766], [1.65, 8.868, 23.265], [7.389, 2.451, 16.346], [7.694, 9.172, 19.062], [1.65, 5.369, 23.266], [4.236, 7.12, 22.164], [9.67, 3.569, 19.951], [7.631, 1.516, 18.908], [1.65, 1.869, 23.263], [0.354, 0.123, 23.636], [7.363, 8.638, 14.253], [9.487, 3.62, 22.163], [9.486, 7.122, 22.163], [0.353, 7.125, 23.639], [0.399, 1.874, 21.68], [1.683, 3.702, 19.472], [10.147, 0.08, 19.921], [8.552, 3.373, 17.829], [5.495, 5.306, 19.56], [3.122, 8.869, 21.875], [9.363, 5.362, 18.08], [0.484, 5.317, 19.434], [8.045, 0.119, 23.686], [4.396, 7.108, 20.046], [0.535, 8.736, 19.516], [1.671, 5.457, 17.578], [2.794, 7.117, 23.688], [3.121, 1.872, 21.874], [3.418, 7.607, 16.153], [8.372, 8.871, 21.875], [5.902, 8.666, 19.655], [2.796, 3.619, 23.689], [9.718, 7.158, 20.035], [9.485, 0.121, 22.162], [4.838, 0.109, 19.86], [0.542, 1.969, 19.535], [4.804, 1.927, 17.85], [4.235, 0.121, 22.162], [5.603, 0.124, 23.636], [0.401, 5.375, 21.681], [8.372, 1.871, 21.873], [5.603, 7.123, 23.639], [3.646, 0.033, 18.083], [0.4, 8.873, 21.679], [2.678, 0.755, 14.195], [7.535, 7.493, 16.61], [6.9, 5.369, 23.265], [5.65, 8.873, 21.68], [6.873, 6.804, 19.478], [7.281, 4.787, 11.915], [8.046, 3.619, 23.688], [5.87, 2.08, 19.533], [4.434, 2.592, 15.156], [9.066, 8.48, 15.395], [1.928, 7.503, 14.689], [6.838, 10.249, 16.785], [4.545, 0.395, 11.176], [9.898, 1.848, 17.892], [1.431, 1.203, 9.936], [9.838, 8.727, 17.812], [6.826, 3.936, 18.904], [3.66, 5.487, 12.292], [3.032, 3.481, 17.776], [3.359, 9.924, 12.527], [0.619, 4.88, 15.832], [2.695, 3.159, 13.28], [1.104, 4.898, 12.24], [1.681, 6.975, 19.597], [5.583, 8.602, 15.917], [0.08, 6.985, 15.44], [8.811, 1.961, 14.717], [2.214, 9.121, 18.444]]}, "structure_after_r2SCAN": {"cell_angstrom": [10.5, 10.5, 29.0], "elements": "O Si Si O O Si Si O O Si O O Si O O O O O Si O O O O O O O O O Si O O Si O O O Si Si O O O Si O O O Si O O Si O O Si Si Si O Si O O O O Si O O Si Si Si O Si Si O O O O O O Hf O Hf Hf O O O O Hf Hf O Hf O O O O O O Hf Hf O O Hf Hf O O Hf O O Hf Hf O O O O Hf Hf O O Hf O O Hf O O O O O Hf O O Hf O Hf O Hf O O O O Hf O O O Hf O O O O Hf O Yb Yb O O O In O O O Yb Yb In O O O Yb O Yb O", "tags": "01110100000101101000111101010101000000001111011110100011100101011101100111221122212122111222121122112212222111121121112212121211122222121122112111111111111111111111", "positions_angstrom": [[0.079, 10.281, 7.664], [8.505, 3.552, 11.472], [6.961, 5.768, 10.702], [1.153, 3.571, 9.83], [1.404, 2.57, 7.46], [6.737, 3.208, 9.126], [5.028, 10.358, 7.028], [2.867, 2.865, 5.35], [10.083, 4.404, 7.683], [9.795, 4.608, 6.072], [2.537, 8.238, 8.432], [8.034, 2.886, 10.051], [1.362, 2.436, 5.838], [9.438, 8.887, 11.847], [3.198, 1.24, 9.157], [9.0, 10.304, 5.504], [8.073, 6.956, 10.478], [5.268, 10.115, 8.607], [1.043, 3.939, 8.26], [8.203, 4.44, 5.721], [8.662, 9.207, 9.299], [5.679, 6.623, 11.162], [1.37, -0.004, 11.811], [0.86, 8.683, 10.213], [4.459, 1.349, 6.724], [1.064, 8.283, 13.063], [0.972, 0.906, 5.448], [3.281, 7.19, 11.976], [0.024, 10.211, 6.026], [2.776, 4.749, 14.312], [4.045, 9.175, 6.495], [3.126, 1.67, 14.455], [6.815, 3.069, 7.504], [0.403, 8.743, 5.505], [2.076, 5.134, 7.865], [9.358, 0.05, 8.716], [3.682, 5.298, 8.087], [0.218, 3.483, 5.311], [10.279, 6.094, 5.622], [7.656, 1.917, 5.385], [4.164, 6.07, 11.21], [5.311, 7.83, 17.551], [9.703, 4.621, 11.128], [4.815, 4.659, 17.51], [0.621, 7.326, 6.245], [3.767, 5.587, 9.689], [9.638, -0.642, 15.227], [4.681, 0.79, 9.678], [7.005, 9.31, 11.39], [2.228, 7.192, 6.034], [0.723, 4.852, 10.816], [4.264, 2.882, 6.196], [7.805, 0.562, 6.25], [8.265, 0.832, 7.795], [0.55, 9.094, 11.761], [5.602, 2.15, 9.598], [6.534, 4.836, 9.407], [6.435, 10.212, 6.246], [4.238, 3.925, 7.453], [6.749, 9.335, 12.997], [4.31, 6.599, 7.333], [1.02, 6.21, 10.01], [3.308, 7.849, 7.043], [2.934, 4.066, 12.875], [1.18, 7.573, 9.106], [9.986, 0.944, 9.88], [7.058, 3.302, 5.933], [8.259, 8.556, 10.716], [5.25, 8.918, 13.451], [5.545, 3.432, 5.316], [0.199, 7.421, 7.83], [8.922, 2.529, 12.597], [7.112, 0.285, 13.716], [5.058, 2.83, 19.581], [4.853, 2.837, 21.648], [0.971, 2.84, 23.123], [9.032, 6.533, 17.681], [3.639, 6.365, 17.612], [6.269, 4.592, 21.166], [3.739, 4.587, 21.36], [3.413, -0.664, 23.171], [9.905, 2.974, 15.526], [7.517, 1.086, 22.749], [6.131, 0.722, 15.528], [8.99, 4.587, 21.361], [7.518, 8.086, 22.749], [2.248, 2.379, 15.645], [2.763, 0.644, 18.09], [4.734, 9.747, 15.858], [8.662, 6.335, 23.173], [6.222, 2.84, 23.121], [6.266, 1.09, 21.163], [9.033, -0.685, 17.201], [2.268, 8.084, 22.75], [7.804, 1.757, 15.988], [8.236, 8.394, 18.511], [2.268, 4.586, 22.751], [4.854, 6.337, 21.65], [10.209, 2.8, 19.443], [8.177, 0.722, 18.45], [2.268, 1.086, 22.749], [0.972, -0.66, 23.122], [7.578, 8.149, 13.737], [10.105, 2.837, 21.649], [10.104, 6.338, 21.649], [0.971, 6.341, 23.125], [1.017, 1.091, 21.165], [2.179, 2.957, 18.955], [10.722, -0.674, 19.503], [9.091, 2.61, 17.414], [6.061, 4.561, 19.042], [3.74, 8.086, 21.361], [9.933, 4.637, 17.565], [1.038, 4.606, 18.951], [8.663, -0.664, 23.172], [4.997, 6.339, 19.568], [1.064, 7.995, 19.033], [2.184, 4.82, 17.161], [3.412, 6.334, 23.173], [3.739, 1.089, 21.36], [3.794, 6.974, 15.688], [8.989, 8.088, 21.361], [6.464, 7.869, 19.13], [3.414, 2.836, 23.174], [10.254, 6.403, 19.508], [10.103, -0.662, 21.648], [5.404, -0.674, 19.405], [1.062, 1.194, 19.012], [5.312, 1.198, 17.46], [4.853, -0.662, 21.648], [6.221, -0.659, 23.122], [1.019, 4.591, 21.166], [8.99, 1.088, 21.359], [6.221, 6.34, 23.124], [4.155, -0.717, 17.696], [1.018, 8.09, 21.165], [2.873, 0.143, 14.12], [8.142, 6.952, 16.002], [7.518, 4.586, 22.75], [6.268, 8.09, 21.166], [7.415, 6.032, 18.762], [7.372, 4.691, 11.853], [8.664, 2.836, 23.173], [6.448, 1.327, 19.074], [4.656, 1.985, 14.973], [9.536, 7.852, 14.511], [2.384, 6.829, 14.114], [7.192, 9.617, 16.356], [4.508, 0.174, 11.138], [10.395, 1.034, 17.392], [1.459, 1.106, 10.028], [10.422, 8.056, 17.343], [7.377, 3.151, 18.464], [4.19, 4.654, 12.06], [3.582, 2.769, 17.339], [3.468, 9.53, 12.459], [0.974, 4.278, 15.51], [2.869, 2.472, 13.005], [1.605, 4.682, 12.133], [2.235, 6.247, 19.166], [6.007, 7.951, 15.451], [0.486, 6.253, 14.881], [9.128, 1.362, 14.325], [2.772, 8.37, 18.038]]}, "run_times": ["melt and quench of 2 cells with the learned potential PET-MAD, 64 runs (164 atoms): 4,088 to 6,541 s each on 4 vCPUs (AMD EPYC).", "r²SCAN relaxation in VASP, 127 runs (164 atoms): 902 to 9,894 s each on 16 vCPUs (AMD EPYC, Intel Xeon).", "HSE06 single point in VASP, 4 runs (164 atoms): 1,234 to 2,274 s each on 16 vCPUs (AMD EPYC).", "r²SCAN relaxation in VASP, with no result as it passed its time limit: 24,004 s on 16 vCPUs (AMD EPYC)."]}